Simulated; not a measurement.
{"formula": "Ba2MgAu3As4", "space_group": "P-4m2", "property": "electric field gradients and quadrupole couplings", "method": {"name": "r²SCAN", "program": "dft", "known_error": "These runs use's own PAW data, which differ from the ground state's."}, "notes": ["The gradients are for atoms at rest. Vzz is the tensor's principal value of largest size. A coupling is the size of eQVzz/h, for the isotope's tabulated quadrupole moment Q (Stone, IAEA, INDC(NDS)-0833, 2021). A site's number counts its element's sites in the structure's order.", "Spin–orbit coupling is left out, which can move the gradients at and beside Au. In our tests it moved some heavy elements' by next to nothing, and Bi's in Bi₂Se₃ by over half."], "caution": "Some of these results are doubtful; see the notes after them.", "values": {"sites": {"Ba": {"Vzz_1e21_V_per_m2": 2.14, "asymmetry": 0.89, "isotope": "137Ba", "quadrupole_coupling_size_MHz": 12.2, "highest_NQR_line_MHz": 6.85}, "Mg": {"Vzz_1e21_V_per_m2": -0.04, "asymmetry": 0.0, "isotope": "25Mg", "quadrupole_coupling_size_MHz": 0.194, "highest_NQR_line_MHz": 0.058}, "Au1": {"Vzz_1e21_V_per_m2": 0.41, "asymmetry": 0.0, "Vzz_axis": "along c", "isotope": "197Au", "quadrupole_coupling_size_MHz": 5.44, "highest_NQR_line_MHz": 2.72}, "Au2": {"Vzz_1e21_V_per_m2": -4.69, "asymmetry": 0.07, "Vzz_axis": "along c (towards a neighbouring As)", "isotope": "197Au", "quadrupole_coupling_size_MHz": 62.0, "highest_NQR_line_MHz": 31.0}, "As1": {"Vzz_1e21_V_per_m2": -16.9, "asymmetry": 0.0, "isotope": "75As", "quadrupole_coupling_size_MHz": 127, "highest_NQR_line_MHz": 63.5}, "As2": {"Vzz_1e21_V_per_m2": -16.2, "asymmetry": 0.0, "isotope": "75As", "quadrupole_coupling_size_MHz": 122, "highest_NQR_line_MHz": 60.9}, "As3": {"Vzz_1e21_V_per_m2": -12.0, "asymmetry": 0.24, "isotope": "75As", "quadrupole_coupling_size_MHz": 90.1, "highest_NQR_line_MHz": 45.5}}}, "structure": {"cell": {"a": 4.653, "c": 10.845}, "sites": [["Ba", "2g", 0, 0.5, 0.2606], ["Mg", "1a", 0, 0, 0], ["Au", "1b", 0.5, 0.5, 0], ["Au", "2g", 0, 0.5, 0.6181], ["As", "1c", 0.5, 0.5, 0.5], ["As", "1d", 0, 0, 0.5], ["As", "2g", 0, 0.5, 0.8639]], "relaxed_in": "r²SCAN", "starting_structure": "a calculated one from the Alexandria database"}, "ground_state": {"method": "r²SCAN", "program": "dft", "energy_above_hull_meV_per_atom": 66, "magnetic_order": "none"}, "notes_on_the_results": {"notes": ["At Au2, a coarser mesh of k-points changes the gradient by 5%.", "By Löwdin's projections in the DFT code, Au1's d orbitals hold 9.73 electrons, and dxy + dx²−y² − (dxz + dyz)/2 − dz² is +0.01, with z along the axis of Vzz; Au2's d orbitals hold 9.59 electrons, and dxy + dx²−y² − (dxz + dyz)/2 − dz² is −0.04, with z along the axis of Vzz. These counts move charge from anions to cations, so they compare only between sites with like neighbours, and to about 0.03 electron. A positive imbalance makes Vzz more positive, but uneven p orbitals, which aren't counted, often outweigh it.", "The gradient at Au1 and Au2 is less sure than the known error says. Those of linear gold(I) were 11 to 38% too small, and those of square-planar gold(III) up to 1.9 mm/s off, most of all where the measured one is near zero.", "At Ba, Mg, As1, As2 and As3, a coarser mesh of k-points may change the gradient by up to a quarter, or by 0.04 × 10²¹ V/m² where it is small.", "Where the asymmetry is near 1, Vzz's sign and axis say little."]}, "run_times": {"this_property": ["r²SCAN single point with electric field gradients (10 atoms, 1,620 k-points): 2.5 min on 4 vCPUs (Intel Xeon).", "r²SCAN single point with electric field gradients on a coarser k-mesh as a check (10 atoms, 784 k-points): 2.4 min on 4 vCPUs (Intel Xeon).", "r²SCAN single point (10 atoms, 384 k-points): 45 s on 4 vCPUs (AMD EPYC).", "Together these used 22 vCPU-minutes."]}}